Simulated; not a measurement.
{"material": "amorphous N₅₅Si₃₀B₁₅ at 2.854 g/cm³", "nominal_atomic_percent": {"B": 15.0, "N": 55.0, "Si": 30.0}, "how_its_cells_were_made": "Learned potentials (NEPs) cooled 6 melts of about 100 atoms (starting temperature 5000 to 6100 K) at 11 to 200 K/ps, at the stated density. Of several coolings of each, the amorphous one of lowest energy was annealed by the learned potential PET-MAD. The amorphous ones were 6 from the NEP fitted to PBEsol. VASP, in r²SCAN+rVV10 without spin, then relaxed each glass's atoms at 0 K. Springs hindered gas molecules from forming while it was hot. The density is an input. So fast a quench leaves far more dangling bonds than a real film has, and the composition may really crystallise or unmix.", "cells": 6, "density": {"method": "It's an input.", "g_per_cm3": 2.85}, "pressure": {"method": "The static pressure at that density, in r²SCAN+rVV10 by our DFT code.", "known_error": "It was within 1.5 GPa of VASP's in 19 films. It depends on the quench, and isn't a prediction of a deposited film's stress.", "gpa": -3.8}, "thermal_conductivity": {"method": "Calculated by the harmonic theory of Allen and Feldman, in r²SCAN+rVV10 without spin, by our plane-wave PAW DFT code. That relaxed each cell's atoms again at its volume, to 0.003 eV/Å, and found its force constants by perturbation theory, at 500 eV and the k-point (¼, ¼, ¼). They were interpolated to 4×4×4 wavevectors, with the long-ranged forces of the Born charges. Those forces are left out in cell 4, where the filled and empty levels at that k-point, which may be a defect's, lie within 0.5 eV, and the levels there are smeared by 0.05 eV. A mode's diffusivity sums its couplings to the others by the heat flux, and we gave that sum's delta function a Gaussian's standard deviation of 2 to 2.1 meV, which is four spacings of the lower half of the modes. The modes have Bose–Einstein statistics, and the structure is frozen at every temperature. Anharmonicity, the long free paths of sound waves, any electrons' heat and a film's interfaces are left out.", "known_error": "It failed its check, and can read far too low. For 17 films of silicon nitride, silicon and carbon at room temperature, it gave a median 0.7 of the measured value, and 0.4 to 1.0 for eight in ten. It told them apart no better than one constant does. Hydrogenated silicon came out at a third of the measured value, and a bulk diamond-like carbon at under a tenth. Three carbon films read 0.8 to 1.5 at room temperature, and 0.4 to 0.9 at 100 K.", "numerical_tests": "In tests on ten networks' cells, more k-points moved the value at 300 K by 1% or less, and the Born charges' forces by up to 3%. Twice the atoms raised silicon's by 11%. VASP's force constants, with our own sum, agreed within about 1% in one cell.", "cautions": ["Some of these results are doubtful; see the notes after them."], "at_300_k_w_per_m_k": 1.43, "its_standard_error_over_the_cells": 0.02, "by_cell_at_300_k_w_per_m_k": {"1": 1.47, "2": 1.48, "3": 1.43, "4": 1.38, "5": 1.42, "6": 1.41}, "thermal_diffusivity_at_300_k_mm2_per_s": 0.693, "by_temperature_w_per_m_k": {"100 K": 0.489, "150 K": 0.817, "200 K": 1.08, "250 K": 1.28, "300 K": 1.43, "400 K": 1.64, "500 K": 1.77, "600 K": 1.85}, "notes_on_the_results": {"cautions": ["In cell 5, the Bragg reflections are near or over our limit for a glass, so there may be some crystalline order.", "In every cell, halving or doubling the Gaussian changes the value at 100 K by 18 to 22%."]}}, "minimum_thermal_conductivity": {"method": "Cahill and Pohl's formula, for comparison, with the speeds of sound from Voigt's averages of VASP's r²SCAN+rVV10 elastic constants. For those a learned potential proposed how the ions follow a strain.", "known_error": "For 17 films, the value at 300 K was a median 0.75 of the measured one, and 0.55 to 1.5 for eight in ten. It told them apart no better than one constant does.", "longitudinal_and_transverse_speeds_km_per_s": [10.3, 6.02], "at_300_k_w_per_m_k": 1.6, "at_high_temperature_w_per_m_k": 2.6}, "thermodynamics": {"method": "Our harmonic sums over the same r²SCAN+rVV10 modes of our DFT code, at constant volume.", "known_error": "They weren't checked against measurements. They leave out anharmonicity, expansion, the glass transition and the configurational entropy.", "heat_capacity_j_per_g_k": {"100 K": 0.153, "150 K": 0.309, "200 K": 0.463, "250 K": 0.603, "300 K": 0.724, "400 K": 0.913, "500 K": 1.04, "600 K": 1.13}, "vibrational_entropy_at_300_k_j_per_k_and_mole_of_atoms": 8.98, "zero_point_energy_mev_per_atom": 120.0}, "vibrations": {"method": "Our sums over the same harmonic r²SCAN+rVV10 modes and Allen–Feldman diffusivities of our DFT code, with the cells pooled. A participation ratio is 1 where all atoms share a mode's energy equally.", "known_error": "They weren't checked against measurements. In four cells of various glasses, VASP's wavenumbers agreed within about 5 cm⁻¹ (root mean square). So small a cell describes the lowest band poorly, and overstates a localised mode's participation ratio.", "columns": ["per cent of the modes", "their mean diffusivity in mm²/s", "per cent of the conductivity at 300 K", "their mean participation ratio at Γ", "per cent of the infrared intensity at Γ, by the Born charges of cells 1, 2, 3, 5 and 6"], "by_wavenumber_per_cm": {"0 to 100": [0.6, 3.862, 6.3, 0.07, 0.1], "100 to 200": [5.4, 1.251, 18.0, 0.44, 0.4], "200 to 300": [9.7, 0.903, 21.8, 0.49, 0.8], "300 to 400": [12.2, 0.761, 20.6, 0.48, 2.2], "400 to 500": [11.6, 0.626, 14.1, 0.47, 4.4], "500 to 600": [9.1, 0.526, 7.8, 0.46, 4.8], "600 to 700": [9.9, 0.402, 5.3, 0.4, 7.6], "700 to 800": [8.6, 0.259, 2.3, 0.33, 13.9], "800 to 900": [8.9, 0.209, 1.5, 0.25, 17.9], "900 to 1000": [8.2, 0.224, 1.2, 0.23, 16.2], "1000 to 1100": [5.9, 0.203, 0.6, 0.19, 9.6], "1100 to 1200": [4.4, 0.199, 0.3, 0.15, 8.9], "1200 to 1300": [3.4, 0.218, 0.2, 0.12, 8.2], "1300 to 1400": [1.6, 0.149, 0.0, 0.07, 3.2], "1400 to 1500": [0.4, 0.075, 0.0, 0.03, 1.1], "1500 to 1600": [0.1, 0.005, 0.0, 0.02, 0.1], "1800 to 1900": [0.1, 0.027, 0.0, 0.02, 0.7]}}, "dielectric_response": {"method": "Perturbation theory in r²SCAN+rVV10 by our DFT code, on a shifted 2×2×2 mesh, with the ions' part from the harmonic modes at Γ. One soft mode can dominate that part in a cell, so these are medians over cells 1, 2, 3, 5 and 6.", "known_error": "These weren't checked against measurements, and defect levels in a quenched cell's gap can inflate them. In 16 cells the electronic constant was a median 7% above that of a method in VASP, and the static one 11%.", "electronic_dielectric_constant": 4.19, "static_dielectric_constant": 8.42, "mean_born_charges_e": {"B": 2.16, "N": -2.41, "Si": 3.35}}, "run_times": ["r²SCAN+rVV10 relaxation, perturbation theory with a field and Allen–Feldman sums in our DFT code, 5 runs (100 atoms): 510 to 583 s each on 16 vCPUs (AMD EPYC).", "r²SCAN+rVV10 relaxation, perturbation theory and Allen–Feldman sums in our DFT code (100 atoms): 425 s on 16 vCPUs (AMD EPYC)."]}